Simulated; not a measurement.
{"formula": "C7H10N2O2", "space_group": "P-1", "property": "spin–orbit splittings at the band edges", "method": {"name": "r²SCAN with spin–orbit coupling", "program": "dft", "known_error": "In our tests on 11 semiconductors with no atom heavier than tellurium, r²SCAN's split-off energies were typically 5% under the measured ones (in Carrier and Wei, arXiv:cond-mat/0403409), while its gaps are usually too narrow, and its spin splittings have had only one test against measurement (Sakano et al., arXiv:1205.3005)."}, "notes": ["The bands, and so the gap, were made self-consistent with spin–orbit coupling, with no atom moved.", "The crystal has an inversion, which with time reversal keeps every level twofold, so no band's spins are split.", "Coordinates of k are in the reciprocal axes of the conventional cell.", "The remaining notes are on the crystal's structure and ground state.", "In a crystal of molecules, the gap in r²SCAN+rVV10 was typically 35 to 45% narrower than by G₀W₀ in our tests."], "values": {"r²SCAN_gap_without_the_coupling_eV": 4.78, "r²SCAN_gap_with_the_coupling_eV": 4.78, "valence_top_at": "near k = (0, 0, 0.17)", "conduction_bottom_at": "near k = (0.33, 0.33, 0.25)", "valence_spin_splitting_meV": 0, "valence_spin_splitting_coefficient_α_eV_Å": 0, "conduction_spin_splitting_meV": 0, "conduction_spin_splitting_coefficient_α_eV_Å": 0}, "structure": {"cell": {"a": 5.886, "b": 6.059, "c": 10.677, "alpha": 90.46, "beta": 94.79, "gamma": 115.81}, "sites": [["C", "2i", 0.0273, 0.48, 0.208], ["C", "2i", 0.095, 0.8361, 0.3625], ["C", "2i", 0.1957, 0.43, 0.1212], ["C", "2i", 0.2162, 0.7092, 0.2871], ["C", "2i", 0.3223, 0.7073, 0.5018], ["C", "2i", 0.3767, 0.8681, 0.1867], ["C", "2i", 0.4075, 0.6853, 0.0966], ["H", "2i", 0.0747, 0.6724, 0.7345], ["H", "2i", 0.1111, 0.4718, 0.8445], ["H", "2i", 0.0873, 0.3245, 0.0354], ["H", "2i", 0.1209, 0.9063, 0.5601], ["H", "2i", 0.2775, 0.3193, 0.1697], ["H", "2i", 0.2663, 0.9538, 0.1389], ["H", "2i", 0.3931, 0.7342, -0.001], ["H", "2i", 0.4054, 0.31, 0.8837], ["H", "2i", 0.4488, 0.5366, 0.3767], ["H", "2i", 0.4452, -0.0131, 0.7718], ["O", "2i", 0.0376, 0.0674, 0.6796], ["O", "2i", 0.4072, 0.6718, 0.6049], ["N", "2i", 0.1624, 0.8233, 0.4864], ["N", "2i", 0.3616, 0.6491, 0.3868]], "relaxed_in": "r²SCAN+rVV10", "starting_structure": "a measured one from the Crystallography Open Database"}, "ground_state": {"method": "r²SCAN+rVV10", "program": "dft", "energy_above_hull_meV_per_atom": 112, "magnetic_order": "none"}, "notes_on_the_results": {"notes": ["Without the coupling, the valence edge at the zone-boundary point k = (0, 0, 0.5) has three levels within 253 meV. With it, the second pair of levels there lies 121 meV lower than the first, and the third 253 meV lower. The closest fit to one threefold level has a split-off energy of 5.1 meV. That doesn't count as a value, since unrelated levels can fit so small an energy by chance.", "Without the coupling, the conduction edge isn't a threefold level that lies clear of the other bands, so it gets no split-off energy.", "The remaining notes are on the crystal's structure and ground state.", "Its volume ends 6% smaller than in the measured structure from which it began. The calculation leaves out thermal and zero-point expansion."]}, "run_times": {"this_property": ["r²SCAN single point, 2 runs (42 atoms): 11 s (32 k-points) and 19 s (120 k-points) on 16 vCPUs (Intel Xeon).", "r²SCAN single point with band energies, 2 runs (42 atoms, 32 k-points): 9 s (bands at 37 k-points) and 14 s (bands at 134 k-points) on 16 vCPUs (Intel Xeon).", "r²SCAN+SOC single point with band energies (42 atoms, 32 k-points, with a search for the band edges over many further k-points): 16 s on 16 vCPUs (Intel Xeon).", "Together these used 18 vCPU-minutes."]}}